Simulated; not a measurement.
{"material": "amorphous Al₅₃Si₄₇ oxide", "nominal_atomic_percent": {"Al": 19.38, "O": 63.44, "Si": 17.18}, "how_its_cells_were_made": "The learned potential PET-MAD-S 1.6 cooled 6 melts of about 101 atoms (starting temperature 3800 to 4300 K) at 85 to 94 K/ps, with its pressure corrected to DFT's, to 45% of their starting temperature, and then to 300 K in a few ps. VASP, in r²SCAN+rVV10 without spin, then relaxed each glass's atoms and volume at 0 K. Springs kept the hot anions from pairing. So fast a quench leaves more disorder than a real glass has, and the composition may really crystallise or unmix.", "cell": "Number 1 of 6. One cell's values scatter about the glass's.", "atoms_in_the_cell": {"Al": 20, "O": 64, "Si": 17}, "structure": {"method": "A learned potential's quench, last relaxed in r²SCAN+rVV10 by our DFT code.", "cubic_cell_side_angstrom": 10.743, "positions_angstrom": {"Al": [[2.75, 2.53, 4.11], [4.33, 5.41, 10.4], [2.72, 1.76, 1.23], [5.62, 5.91, 5.21], [0.14, 6.49, 5.68], [7.3, 3.36, 6.07], [9.43, 8.85, 6.96], [5.15, 8.42, 10.31], [8.88, 5.79, 7.77], [5.18, 6.97, 2.19], [6.3, 4.26, 8.6], [1.93, 8.41, 5.64], [8.47, 0.36, 1.85], [10.67, 1.77, 10.74], [7.71, 0.51, 7.17], [8.47, 0.44, 4.59], [3.15, 5.51, 4.47], [8.65, 5.57, 4.41], [6.9, 7.43, 8.58], [4.18, 3.88, 7.27]], "O": [[9.31, 5.73, 6.0], [4.82, 10.16, 3.05], [3.69, 9.03, 9.59], [3.72, 1.23, 4.58], [0.13, 8.33, 5.94], [10.15, 1.11, 1.59], [1.67, 3.32, 5.2], [0.36, 8.87, 10.72], [1.44, 9.24, 8.33], [6.7, 7.79, 2.03], [3.33, 8.4, 6.93], [6.97, 5.74, 8.0], [0.42, 2.8, 7.52], [9.16, 1.2, 7.74], [9.63, 2.82, 9.71], [9.71, 9.59, 8.51], [3.12, 0.1, 1.1], [0.14, 6.23, 7.6], [4.56, 4.43, 8.95], [7.54, 1.62, 5.67], [1.07, 7.37, 2.03], [8.14, 7.21, 4.01], [8.46, 7.57, 7.69], [5.0, 5.3, 1.4], [10.47, 6.04, 3.89], [9.34, 8.26, 1.78], [2.22, 4.66, 7.41], [2.11, 5.24, 3.13], [5.73, 7.52, 5.72], [6.77, 0.25, 8.62], [1.4, 2.75, 0.4], [5.03, 10.03, 5.72], [5.55, 10.27, 0.32], [7.94, 1.6, 2.94], [7.0, 8.66, 9.99], [4.32, 8.31, 1.28], [3.95, 3.76, 3.6], [1.7, 1.66, 2.82], [3.16, 2.44, 7.17], [8.39, 10.02, 6.04], [4.63, 6.36, 3.74], [7.03, 3.52, 9.95], [1.95, 6.66, 5.34], [5.92, 3.31, 7.16], [0.8, 4.75, 9.57], [0.29, 4.95, 1.39], [7.0, 4.86, 5.14], [5.68, 8.57, 7.98], [4.23, 5.05, 5.89], [8.95, 5.34, 9.61], [0.59, 0.55, 9.79], [0.65, 9.87, 2.47], [8.09, 0.22, 0.21], [8.79, 3.96, 3.7], [2.7, 9.51, 4.57], [10.2, 0.75, 4.2], [2.78, 5.12, 0.33], [8.1, 9.9, 3.17], [4.13, 2.75, 1.27], [2.44, 6.81, 8.85], [6.37, 3.56, 2.57], [8.62, 3.73, 7.37], [8.65, 3.58, 1.16], [5.37, 6.74, 9.96]], "Si": [[4.83, 3.84, 2.22], [8.51, 4.0, 10.34], [9.65, 2.64, 8.0], [0.28, 9.78, 9.36], [5.01, 8.64, 6.56], [1.39, 5.66, 8.39], [0.76, 5.9, 2.65], [1.36, 4.45, 0.29], [8.05, 8.23, 2.8], [4.03, 10.43, 4.48], [4.39, 9.97, 1.5], [6.94, 10.31, 10.05], [7.94, 3.21, 2.6], [2.76, 8.38, 8.53], [0.37, 0.65, 2.9], [0.17, 8.6, 1.54], [1.79, 3.17, 6.8]]}}, "density": {"method": "The volume that VASP's r²SCAN+rVV10 gave after the learned potential's quench.", "known_error": "It was 4% from the measured density (root mean square) in 45 oxide glasses and dense films.", "g_per_cm3": 2.73}, "thermal_conductivity": {"method": "Calculated by the harmonic theory of Allen and Feldman, in r²SCAN+rVV10 without spin, by our plane-wave PAW DFT code. That relaxed the cell's atoms again at its volume, to 0.003 eV/Å, and found its force constants by perturbation theory, at 500 eV and Γ. They were interpolated to 4×4×4 wavevectors, with the long-ranged forces of the Born charges. A mode's diffusivity sums its couplings to the others by the heat flux, and we gave that sum's delta function a Gaussian's standard deviation of 1.5 meV, which is four spacings of the lower half of the modes. The modes have Bose–Einstein statistics, and the structure is frozen at every temperature. Anharmonicity, the long free paths of sound waves, any electrons' heat and a film's interfaces are left out.", "known_error": "It usually reads low, and it failed its check on films. For about 55 bulk oxide glasses at room temperature, it gave a median 0.8 of the measured value, and 0.65 to 1.1 for eight in ten. About a quarter of those were measured as diffusivities, which we multiplied by our own heat capacities. For 19 oxide and nitride films the median was 0.8 too, but that range was 0.5 to 1.6, and it predicted the changes between one laboratory's films no better than assuming none. In–Zn and In–Ga–Zn oxides read 0.45 to 0.75, and no oxide of Hf or Zr could be checked. Other temperatures are nearly unchecked, and the cold values can be much lower still, as Si₃N₄'s was at 100 K.", "cautions": ["Some of these results are doubtful; see the notes after them."], "at_300_k_w_per_m_k": 1.14, "along_x_y_and_z_at_300_k_w_per_m_k": [1.08, 1.1, 1.22], "by_temperature_w_per_m_k": {"100 K": 0.509, "150 K": 0.746, "200 K": 0.919, "250 K": 1.04, "300 K": 1.14, "400 K": 1.26, "500 K": 1.33, "600 K": 1.38}, "notes_on_the_results": {"cautions": ["In this cell, some interpolated modes away from Γ are imaginary, and are left out."]}}, "dielectric_response": {"method": "Perturbation theory in r²SCAN+rVV10 by our DFT code, on a shifted 2×2×2 mesh, with the ions' part from the harmonic modes at Γ. One soft mode can dominate that part in a cell.", "known_error": "These weren't themselves checked against measurements. In 356 oxide cells both constants were a median 2% above those of a method in VASP, whose static constant erred by about 25% against measured oxides. That one was 1.6 to 1.8 times too high for five of nine films with much La or Zr, and only 0.4 to 0.6 of the four highest measured constants, those of Nb₂O₅, SrTa₂O₆, LaLuO₃ and a bismuth borate.", "electronic_dielectric_constant": 2.52, "static_dielectric_constant": 6.75, "mean_born_charges_e": {"Al": 2.76, "O": -1.71, "Si": 3.21}}, "run_times": ["r²SCAN+rVV10 relaxation, perturbation theory with a field and Allen–Feldman sums in our DFT code (101 atoms): 350 s on 16 vCPUs (AMD EPYC)."]}